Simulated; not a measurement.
{"formula": "LiNO3", "space_group": "R-3c", "property": "relaxed structure and ground state", "method": {"name": "BLYP", "program": "dft", "in_general": "The crystal is relaxed with density functional theory in a plane-wave PAW code, using BLYP, a GGA functional, with spin. DFT starts from a learned potential's guess (PET-MAD or PET-OMat) where that lies near the starting structure, and from the starting structure too where the guess goes far. A few collinear magnetic orders are tried wherever a moment survives, and the relaxation keeps the starting symmetry unless such an order lowers it. All this is at 0 K, for perfectly ordered crystals, without zero-point energy, spin–orbit coupling, a Hubbard U or long-range dispersion forces."}, "structure": {"cell": {"a": 4.794, "c": 15.641}, "sites": [["Li", "6b", 0, 0, 0], ["N", "6a", 0, 0, 0.25], ["O", "18e", 0.2644, 0, 0.25]], "relaxed_in": "BLYP", "starting_structure": "a calculated one from the Materials Project", "before_relaxation": {"space_group": "R-3c", "cell": {"a": 4.655, "c": 14.836}, "sites": [["Li", "6b", 0, 0, 0], ["N", "6a", 0, 0, 0.25], ["O", "18e", 0.2702, 0, 0.25]]}}, "values": {"volume_Å3_per_atom": 10.38, "density_g_per_cm3": 2.21, "formation_energy_eV_per_atom": -0.912, "band_gap_eV": 3.02, "least_direct_gap_eV": 3.38, "magnetic_order": "none"}, "notes_on_the_results": {"notes": ["Relaxed LiNO₃: space group R-3c, 10 atoms in the primitive cell, 10.38 Å³ per atom, 2.21 g/cm³", "Neighbours: Li has 6 O at 2.21 Å [LiO₆ octahedron]. N has 3 O at 1.27 Å. O has 1 N at 1.27 Å and 2 Li at 2.21 Å. The shortest Li–Li distance is 3.80 Å.", "Formation energy: −0.912 eV per atom, from bcc Li (space group Im-3m), N₂ molecules and O₂ molecules.", "Magnetism: no moments survive from a start with parallel spins.", "Band gap (BLYP): 3.02 eV, indirect, from a point near k = (0.24, 0.38, 1) to Γ. The least direct gap is 3.38 eV, at the zone-boundary point k = (0, 0.5, 1). Here k is in the reciprocal axes of the conventional cell."]}, "run_times": {"this_calculation": ["BLYP single point, 2 runs (10 atoms): 4 s (108 k-points, spin-polarised) and 4 s (432 k-points) on 4 vCPUs (AMD EPYC).", "BLYP relaxation (10 atoms, 108 k-points, 7 steps): 4 s on 4 vCPUs (AMD EPYC).", "BLYP single point with band energies, 3 runs (10 atoms, 108 k-points): from 3 s (bands at 19 k-points) to 5 s (bands at 91 k-points) on 4 vCPUs (AMD EPYC), summing to 12 s.", "Together these used 96 vCPU-seconds."]}}